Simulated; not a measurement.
{"formula": "Tl3Mn2Cl7", "space_group": "I4/mmm", "property": "electric field gradients and quadrupole couplings", "method": {"name": "r²SCAN+U+rVV10 (U = 1.7 eV on Mn)", "program": "dft", "known_error": "In our tests on 74 crystals, none a known magnet or with a U, 83 quadrupole couplings lay typically 10% from the measured ones, but small ones can be far off, and in four salts with nearly degenerate d orbitals Fe's Mössbauer splittings were mostly 1.6 to 3 times too large."}, "notes": ["The gradients are for atoms at rest. Vzz is the tensor's principal value of largest size. A coupling is the size of eQVzz/h, for the isotope's tabulated quadrupole moment Q (Stone, IAEA, INDC(NDS)-0833, 2021). A site's number counts its element's sites in the structure's order.", "Spin–orbit coupling is left out, which can move the gradients at and beside Tl. In our tests it moved some heavy elements' by next to nothing, and Bi's in Bi₂Se₃ by over half.", "We haven't compared a gradient at Tl1 and Tl2 with measurement, so the known error doesn't cover it.", "The gradients are those of the magnetic state, whose order, uneven filling of the orbitals or slight distortion can give a site a gradient or an asymmetry that the structure's symmetry forbids. Where it makes a site's atoms differ, the largest is given. An NQR line leaves out the hyperfine field of that order, which would split it.", "The remaining notes are on the crystal's structure and ground state.", "In our tests on five chlorides and bromides, the gap in r²SCAN with a U was up to 1.5 eV too narrow.", "With spin–orbit coupling a gap in r²SCAN+U+rVV10 is usually too narrow, so it needn't be nearer the real one than the gap without.", "r²SCAN+U+rVV10 can choose the wrong magnetic order, or give one to a crystal that really has none."], "values": {"sites": {"Tl1": {"Vzz_1e21_V_per_m2": 0.61, "asymmetry": 0.0}, "Tl2": {"Vzz_1e21_V_per_m2": -5.22, "asymmetry": 0.0}, "Mn": {"Vzz_1e21_V_per_m2": -0.79, "asymmetry": 0.0, "isotope": "55Mn", "quadrupole_coupling_size_MHz": 6.27, "highest_NQR_line_MHz": 1.88}, "Cl1": {"Vzz_1e21_V_per_m2": 8.39, "asymmetry": 0.0, "Vzz_axis": "along c (towards a neighbouring Mn)", "isotope": "35Cl", "quadrupole_coupling_size_MHz": 16.6, "highest_NQR_line_MHz": 8.28}, "Cl2": {"Vzz_1e21_V_per_m2": 5.35, "asymmetry": 0.0, "Vzz_axis": "along c (towards a neighbouring Mn)", "isotope": "35Cl", "quadrupole_coupling_size_MHz": 10.6, "highest_NQR_line_MHz": 5.29}, "Cl3": {"Vzz_1e21_V_per_m2": 7.88, "asymmetry": 0.13, "Vzz_axis": "at right angles to c (towards a neighbouring Mn)", "isotope": "35Cl", "quadrupole_coupling_size_MHz": 15.6, "highest_NQR_line_MHz": 7.8}}}, "structure": {"cell": {"a": 4.98, "c": 25.605}, "sites": [["Tl", "2a", 0, 0, 0], ["Tl", "4e", 0, 0, 0.182], ["Mn", "4e", 0, 0, 0.4006], ["Cl", "2b", 0, 0, 0.5], ["Cl", "4e", 0, 0, 0.3038], ["Cl", "8g", 0, 0.5, 0.0952]], "relaxed_in": "r²SCAN+U+rVV10 (U = 1.7 eV on Mn)", "starting_structure": "a calculated one from the Alexandria database"}, "ground_state": {"method": "r²SCAN+U+rVV10", "program": "dft", "energy_above_hull_meV_per_atom": 16, "magnetic_order": "antiferromagnetic"}, "notes_on_the_results": {"notes": ["By Löwdin's projections, Cl1's p orbital along the axis of Vzz holds 1.82 electrons, and the two across it 1.89 each on average; Cl2's p orbital along the axis of Vzz holds 1.80 electrons, and the two across it 1.88 each on average; Cl3's p orbital along the axis of Vzz holds 1.81 electrons, and the two across it 1.88 each on average. These counts move charge from anions to cations, so they compare only between sites with like neighbours, and to about 0.03 electron. In our tests an imbalance of under 0.2 electron followed the gradient poorly."]}, "run_times": {"this_property": ["r²SCAN+U+rVV10 single point with electric field gradients (24 atoms, 64 k-points, spin-polarised): 24 s on 16 vCPUs (AMD EPYC).", "r²SCAN+U+rVV10 single point (24 atoms, 64 k-points, spin-polarised): 75 s on 16 vCPUs (Intel Xeon).", "Together these used 26 vCPU-minutes."]}}